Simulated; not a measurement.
{"formula": "DyCuGe", "space_group": "P6_3mc", "property": "sound speeds, the Debye temperature, and rough estimates of the thermal conductivity", "method": {"name": "Christoffel's equation for sound, starting from the crystal as relaxed in rVV10", "program": "VASP 6.6.1", "run_in": "rVV10", "by_quantity": ["Debye temperature, longitudinal speed of sound, transverse speed of sound: rVV10, from the elastic constants"], "in_general": "The elastic constants, from strained cells in the ground state's own method, give the speeds and the Debye temperature. Cahill's model gives the conductivity of a glass, and Slack's formula a rough one for the crystal, with no scattering calculated and the anharmonicity guessed from Poisson's ratio. In our test on 51 measured crystals, with r²SCAN's elastic constants, Slack's was typically off by a factor of 2.6, either way. The ground state's own program gives the stresses. Our own scripts fit the elastic constants to them, and apply the published formulas.", "caveats": ["Our PAW files hold the 4f electrons of Dy in the core, as those of a trivalent ion, so its 4f moments and levels are left out unless a method treats that shell by name."]}, "values": {"longitudinal_sound_speed_of_a_polycrystal_in_km/s": 4.32, "shear_sound_speed_of_a_polycrystal_in_km/s": 2.5, "Debye_mean_of_the_sound_speeds_in_km/s": 2.75, "highest_sound_speed_in_any_direction_in_km/s": 4.58, "lowest_sound_speed_in_any_direction_in_km/s": 2.02, "acoustic_impedance_of_a_polycrystal_in_MRayl": 37.0, "Debye_temperature_from_the_elastic_constants_in_K": 305, "least_lattice_thermal_conductivity_at_300_K_by_Cahill's_model_in_W/(m_K)": 0.67, "lattice_thermal_conductivity_at_300_K_by_Slack's_formula_in_W/(m_K)": null}, "structure": {"cell": {"a": 4.294, "c": 7.258}, "sites": [["Dy", "2a", 0, 0, 0], ["Cu", "2b", "1/3", "2/3", 0.2168], ["Ge", "2b", "1/3", "2/3", 0.7748]], "relaxed_in": "rVV10", "starting_structure": "a calculated one from the Materials Project"}, "notes_on_the_results": {"notes": ["Sound, from the elastic constants by VASP's rVV10: in a polycrystal 4.32 km/s lengthwise and 2.50 in shear, from a bulk modulus of 88.4 GPa, a shear modulus of 53.3 GPa and a density of 8.56 g/cm³. Its acoustic impedance is 37.0 MRayl.", "The three waves' speeds in km/s are 4.54, 2.80 and 2.58 along a; 3.43, 2.80 and 2.80 along c. Over all directions they range from 2.02 to 4.58.", "Debye temperature: 305 K, from a mean speed of 2.75 km/s, which is over the single crystal's directions and weights the slowest waves most.", "Cahill's model gives 0.67 W/(m K) at 300 K for the conductivity that its lattice would have as a glass, which is roughly the least that it could have.", "In rVV10 it is a metal, whose electrons carry and scatter heat, so Slack's estimate is left out."]}, "run_times": {"this_calculation": ["The learned potential PET-OMat, finite-difference Hessian to precondition DFT's relaxation, 4 runs (6 atoms): 11 to 15 s each on 4 vCPUs (Intel Xeon), summing to 53 s.", "VASP, rVV10 relaxation in a fixed cell for the elastic constants, 4 runs (6 atoms, 2,560 k-points, 3 steps): 6.2 to 33 min each on 16 vCPUs, summing to 75 min.", "Together these used 20 vCPU-hours."]}}